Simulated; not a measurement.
{"formula": "KNaV4O9·2H2O", "space_group": "C2/c", "property": "Bader charges", "method": {"name": "r²SCAN+U (U = 1 eV on V), with Bader's analysis of the density", "program": "our DFT code", "known_error": "In our tests on over 100 crystals, our DFT code's and VASP's mean charges of an element differed by 0.01 e in the median, and by about 0.3 e at most, in perchlorates, where our DFT code's match a calculation with all the electrons."}, "notes": ["Sites are numbered by element in the order of the structure's list, and are given only where an element's atoms differ by 0.05 e or more.", "A Bader charge is not an oxidation state: in a salt it's usually smaller, and in an alloy it also counts how the atoms share the space.", "Our own script averages the atoms' charges, and gives any maximum of the density on a bond between two like atoms of a non-metal or metalloid to those atoms.", "The remaining notes are on the crystal's structure and ground state.", "r²SCAN+U can choose the wrong magnetic order, or give one to a crystal that really has none.", "A U can give moments to a compound with one d electron that really has none, as it does the metal SrVO₃, and VO₂, whose ions really pair."], "values": {"mean_charges_e": {"K": 0.89, "Na": 0.9, "V": 2.1, "O": -1.15, "H": 0.62}, "charges_of_unlike_sites_e": {"O1": -1.29, "O2": -0.95, "O3": -1.24, "O4": -1.25, "O5": -0.98, "O6": -1.25}, "mean_basin_volumes_Å3": {"K": 19.2, "Na": 8.6, "V": 8.2, "O": 17.4, "H": 2.3}}, "structure": {"cell": {"a": 8.266, "b": 15.51, "c": 8.346, "beta": 90.37}, "sites": [["K", "4e", 0, 0.0117, 0.25], ["Na", "4e", 0, 0.3475, 0.25], ["V", "8f", 0.0976, 0.7965, 0.0378], ["V", "8f", 0.2069, 0.2916, 0.844], ["O", "4e", 0, 0.7572, 0.25], ["O", "8f", 0.0966, 0.1, 0.5214], ["O", "8f", 0.1052, 0.2515, 0.039], ["O", "8f", 0.1724, 0.4523, 0.1522], ["O", "8f", 0.2075, 0.3962, 0.8345], ["O", "8f", 0.2095, 0.2541, 0.3549], ["H", "8f", 0.1638, 0.4886, 0.6895], ["H", "8f", 0.1856, 0.4536, 0.0367]], "relaxed_in": "r²SCAN+U (U = 1 eV on V)", "starting_structure": "a measured one from the Crystallography Open Database"}, "ground_state": {"method": "r²SCAN+U", "program": "our DFT code", "energy_above_hull_meV_per_atom": 13, "magnetic_order": "antiferromagnetic"}, "notes_on_the_results": {"notes": ["The basins leave out 3% of the cell, where the density is under 0.001 electrons per bohr³."]}, "run_times": {"this_property": ["Our DFT code, r²SCAN+U single point with Bader charges (42 atoms, 96 k-points, spin-polarised): 2.3 min on 16 vCPUs (AMD EPYC)."]}}